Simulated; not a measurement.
{"property": "adsorption energy", "adsorbate": "H", "adsorbate_name": "hydrogen atom", "adsorbate_formula": "H", "surface": "bare monoclinic ZrO₂(-111)", "series": ["Adsorption of single atoms on bare monoclinic ZrO₂(-111), changing the element", "Adsorption of H on bare oxides, changing the oxide", "Adsorption of H on monoclinic ZrO₂(-111), changing how the surface is ended"], "definition": "The energy of the slab with one adsorbate, less those of the relaxed clean slab and the free adsorbate, so that a negative one means binding. It has no zero-point, thermal or spin–orbit term.", "method": "Plane-wave PAW DFT, with a dipole correction and Gaussian smearing of 0.01 eV, extrapolated to none. r²SCAN+rVV10 relaxed the slabs at a cutoff of 570 eV with the Γ point. rev-vdW-DF2, RPBE-D3 and HSE06-D3 are self-consistent single points on those structures, at 510 eV. D3 is the dftd3 library's, with zero damping for RPBE and Becke–Johnson damping for HSE06. The free adsorbate is in a box, at Γ. The DFT code's cutoffs are the middle of a smooth edge, and its single points have its search for lower electronic states. Its runs with the adsorbate are spin-polarised, with the total moment held. This state may have a partly filled band, so it and the clean slab also had single points with a Γ-centred 3×3 mesh, with a free moment, which ended at 1.0 μB. Those move its energy in r²SCAN+rVV10 only by 0.03 eV (2% of the first value), and the first mesh's values are kept.", "slab": "The slab was cut from the bulk crystal, with 3 trilayers, of which the lowest is held. Its back is bare and relaxed. Its cell has 72 O and 36 Zr, and one adsorbate on one side, which is 0.75 per nm².", "search": "The learned potential PET-MAD with D3 proposed poses from 64 starts and 8 further moves. DFT took a few steps in 7 trials, and went on to relax 3. The search didn't look for reactions with the surface or for sites beneath it, which may lie lower. Starts were put in contact, so a barrier may lie between the gas and a structure here.", "known_errors": "Against 25 measured energies of small molecules on bare MgO, TiO₂ and ZnO, r²SCAN+rVV10 passed our check. It missed them by 0.12 eV on average (20% of their mean), always binding too strongly, and changes between like cases by 0.08 eV (23%). The other methods' errors in the energies were 9% in rev-vdW-DF2, 17% in RPBE-D3, 24% in HSE06-D3 and 19% in ωB97M-V. None of those adsorbates was a radical or a reactive fragment, so this case counts as unchecked. In 76 adsorptions of molecules on silicon and, less often, its oxide and nitride, mostly weak ones, the mean differences from our values corrected to CCSD(T) were 8% (0.05 eV) for r²SCAN+rVV10, 10% for rev-vdW-DF2, 12% for ωB97M-V, 15% for RPBE-D3 and 17% for HSE06-D3. In 70 random cases, two searches that were at least as thorough as this one differed by over 0.05 eV in five (by up to 1.2 eV, or about 50%), and in a sixth only one of them found a minimum with the molecule whole. So a lower structure is missed in a few per cent or more. In 25 cases, 1.3 to 2 times the area moved the energy by 0.02 eV on average (1%), and 0.19 at most. In 27 cases on nine crystalline faces, a slab half as thick again moved it by 0.01 eV on average (1%) and 0.08 at most, but on rutile TiO₂(110) the thickness moved it by up to 0.3 eV (12%).", "doubts": ["Some of these results are doubtful; see the notes after them."], "adsorption_energy_eV": {"r²SCAN+rVV10": -1.33, "rev-vdW-DF2": -1.54, "RPBE-D3": -1.36, "HSE06-D3": -1.1}, "agreement": "The 4 functionals agree on the sign. They span 0.44 eV, or 33% of r²SCAN+rVV10's value.", "the_same_from_half_of_H2_eV": {"r²SCAN+rVV10": 1.0, "rev-vdW-DF2": 0.89, "RPBE-D3": 0.93, "HSE06-D3": 1.16}, "in_r²SCAN+rVV10": {"geometry": {"about": "A bond here is a distance within 0.4 Å of the sum of two covalent radii, or 0.3 Å with H.", "binding": "It is bonded to 1 O of the surface.", "bonds_to_the_surface": {"adsorbate H to surface O (which had bonds to 2 Zr)": {"ang": [0.96], "bond_index_ICOBI": [0.8]}}, "height_of_its_lowest_H_over_the_outermost_O_ang": 0.65, "largest_move_in_the_slab_but_for_H_ang": {"Zr": 0.16}, "shortest_distance_to_its_periodic_images_ang": 11.97}, "parts_of_the_energy_eV": {"straining_the_slab": 1.36, "joining_the_two_in_those_shapes": -2.69}, "rVV10's_term_within_the_whole_eV": -0.03, "bader_charges_e": {"net_on_the_adsorbate's_atoms": 0.58, "at_its_closest_bonds_before_and_after": {"surface O (which had bonds to 2 Zr)": [-1.21, -1.27]}}, "shift_of_the_vacuum_level_on_adsorption_eV": -0.41, "moments_muB": {"free_adsorbate": 1.0, "clean_slab": 0.0, "slab_with_the_adsorbate": 1.0, "of_which_on_the_adsorbate_by_hirshfeld": 0.0, "largest_on_an_atom_of_the_slab": {"Zr": 0.08}}, "vibrations": {"about": "Harmonic and unscaled. The slab is fixed. Modes against the surface are rough, and those under 100 cm⁻¹ aren't listed.", "adsorbed_per_cm": [3695, 757, 452], "change_of_zero_point_energy_on_adsorption_eV": 0.3}, "other_relaxed_structures": [{"binding": "It is bonded to 1 O of the surface.", "closest_bonds": ["adsorbate H to surface O (which had bonds to 2 Zr), 0.96 Å"], "energy_from_the_same_zero_eV": -1.28}, {"binding": "It is bonded to 1 O and 1 Zr of the surface.", "closest_bonds": ["adsorbate H to surface O (which had bonds to 3 Zr), 1.00 Å", "adsorbate H to surface Zr (which had bonds to 7 O), 2.29 Å"], "energy_from_the_same_zero_eV": -0.5}], "structure": {"about": "In Å, from the slab's nearest atom, with z along the outward normal.", "cell_ang": [[11.97, 0.0, 0.0], [-4.981, 11.115, 0.0], [0.0, 0.0, 26.0]], "adsorbate": ["H -0.25 -0.74 0.56"], "nearest_atoms_of_the_slab": ["O 0.00 0.00 0.00", "O -0.08 -2.47 -1.14", "Zr 1.19 -0.90 -1.69", "Zr -1.61 0.93 -1.11", "O -2.73 -1.00 -0.65", "O -0.58 0.07 -2.59", "O 2.95 -0.94 -0.58", "Zr -2.14 -3.07 -1.30", "O -0.23 2.51 -1.09", "O 2.10 1.06 -2.07"]}}, "orbital_levels_from_the_vacuum_eV": {"about": "A thin slab's edges differ from a thick crystal's, and may be those of either face. An empty level within 1.2 eV of the vacuum is left out.", "r²SCAN+rVV10": {"clean_slab_over_the_whole_zone": {"highest_filled": -6.85, "lowest_empty": -2.74}, "free_adsorbate": {"highest_filled": -7.98}, "with_the_adsorbate_on_the_mesh": {"highest_filled": -2.51, "lowest_empty": -2.39, "shares_of_those_on_the_adsorbate": [0.0, 0.0]}}, "HSE06": {"clean_slab_over_the_whole_zone": {"highest_filled": -7.54, "lowest_empty": -2.34}, "free_adsorbate": {"highest_filled": -8.71}, "with_the_adsorbate_on_the_mesh": {"highest_filled": -2.31, "lowest_empty": -2.0, "shares_of_those_on_the_adsorbate": [0.0, 0.0]}}}, "notes_on_the_results": {"doubts": ["In HSE06, the DFT code gave the warning gap_may_close for the slab with the adsorbate.", "Its unpaired spin is spread over the slab in r²SCAN+rVV10. A self-trapped state, which could be lower, above all in a hybrid, wasn't searched for.", "With the adsorbate the slab has little or no gap in r²SCAN+rVV10, so the energy may depend more than usual on the cell, the mesh and the functional."]}, "runs_below": "They are those on the slab with its adsorbate, and any that ran out of memory. The references' had like inputs, and are left out with their warnings. The first steps were stopped after six on purpose, which the DFT code can call a failure.", "run_times": ["search for poses with the learned potential PET-MAD-S 1.6.0 and D3 (109 atoms): 679 s on 16 vCPUs (AMD EPYC).", "r²SCAN+rVV10 first steps from several poses in the DFT code, 2 runs (109 atoms): 512 to 582 s each on 8 vCPUs (AMD EPYC).", "r²SCAN+rVV10 forces at displaced structures, for vibrations, in the DFT code (109 atoms): 412 s on 8 vCPUs (AMD EPYC).", "r²SCAN+rVV10 single point, 3 runs (109 atoms): 186 to 356 s each on 8 vCPUs (AMD EPYC).", "rev-vdW-DF2 and RPBE single points (109 atoms): 185 s on 8 vCPUs (AMD EPYC).", "HSE06 single point (109 atoms): 29 s on one H200.", "r²SCAN+rVV10 single point (109 atoms): 720 s on 16 vCPUs (Intel Xeon)."]}